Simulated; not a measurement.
{"formula": "InGa3N4", "space_group": "P3m1", "property": "point defect", "of": {"defect": "interstitial H"}, "method": {"name": "r²SCAN supercell at one k-point, searched from several starting structures in PBEsol, corrected for its size, and set against HSE06's band edges", "program": "VASP 6.6.1, with our DFT code for the band edges and the permittivity, and pydefect 0.10.1 for the correction", "known_error": "Hydrogen's levels were 0.07 eV from measured ones on average in eight semiconductors; formation energies were 0.5 eV off for Schottky and Frenkel pairs, nearly all in halides, and a like calculation of neutral oxygen vacancies was 0.8 eV off."}, "notes": ["Charges from +1 to −1 were calculated, in a supercell of 72 atoms whose images lie 9.8 Å apart. There, at one mean-value k-point, away from Γ, VASP relaxed twelve defect structures with PBEsol, and then, with r²SCAN, the best at each charge that the defect held. A relaxation stops, often at its first step in the second functional, once it is predicted to gain under 4 meV more in the first or 8 meV in the second, and that gain is counted. One that runs out of steps may have up to 50 meV left. The size correction (after Kumagai and Oba) uses a static permittivity of 10.8 to 11.2 by axis.", "H₂ is taken as no richer than at 1000 K and 1 bar, and all else is at 0 K.", "Only its likeliest places were calculated, so a lower one may have been missed. Only the nearest neighbours are listed, so longer bonds may be left out."], "structure": {"cell": {"a": 3.267, "c": 10.718}, "sites": [["In", "1a", 0, 0, 0], ["Ga", "1a", 0, 0, 0.4997], ["Ga", "1b", "1/3", "2/3", 0.2605], ["Ga", "1b", "1/3", "2/3", 0.7387], ["N", "1a", 0, 0, 0.2031], ["N", "1a", 0, 0, 0.6814], ["N", "1b", "1/3", "2/3", 0.4422], ["N", "1b", "1/3", "2/3", 0.9181]], "relaxed_in": "r²SCAN", "starting_structure": "a calculated one from the Alexandria database"}, "values": {"host_band_gap_eV": 1.86, "stable_charges": [1, 0], "transition_levels": [{"charges": "+1/0", "above_valence_band_eV": 1.84, "below_conduction_band_eV": 0.02, "kind": "shallow donor"}], "formation_energy_with_fermi_level_at_valence_band_top_eV": {"+1": 0.04, "0": 1.89, "-1": 4.36}, "formation_energy_with_fermi_level_in_mid_gap_eV": 0.97, "growth_for_these_energies": {"favours_the_defect": "most", "chemical_potentials_from_elements_at_0_K_eV": {"H": -0.71}, "in_equilibrium_with": ["H₂ gas at 1000 K and 1 bar"]}}, "ground_state": {"method": "r²SCAN", "program": "our DFT code", "energy_above_hull_meV_per_atom": 64, "magnetic_order": "none"}, "notes_on_the_results": {"notes": ["Aligned by the mean electrostatic potential, HSE06's valence-band top lies 0.54 eV below r²SCAN's, and its conduction-band bottom 0.26 eV above r²SCAN's, whose gap is 1.05 eV with the supercell's settings. Unless it is said below, a deep level stays put while those edges move, so its depth changes by that edge's shift.", "The level (+1/0) is shallow: no deeper state of its electron was found by a search that began in PBEsol, and a hydrogen-like model with a calculated band mass of 0.15 free-electron masses binds it by roughly 0.017 eV. No negative state was found to be stable in the gap (though the crossing (+1/−1) lies only 0.30 eV inside the conduction band).", "At a charge of +1, it has 1 N at 1.04 Å.", "At a charge of −1 it or the atoms near it can rearrange, but the best such structure that was found misses being stable by 0.61 eV where it comes nearest: it has 3 In at 1.97 Å.", "The remaining notes are on the crystal's structure and ground state.", "At its size, the gap in r²SCAN is typically 20 to 40% too narrow, by our tests, and can be under half the real one."]}, "run_times": {"this_property": ["Our DFT code, r²SCAN single point (8 atoms, 144 k-points): 4 s on 4 vCPUs (AMD EPYC).", "Our DFT code, HSE06 single point (8 atoms, 192 k-points): 21 s on 16 vCPUs (AMD EPYC).", "Our DFT code, r²SCAN single point with band energies (8 atoms, 225 k-points, bands at 4 k-points): 5 s on 4 vCPUs (AMD EPYC).", "Our DFT code, r²SCAN DFPT Γ-point phonons, permittivity and Born charges with their ground state (8 atoms, 225 k-points, 972-point k-mesh for the density and further k-points of its own for the field's response): 68 s on 16 vCPUs (AMD EPYC).", "pydefect, finite-size charge corrections, 12 runs: 2 to 3 s each on 4 vCPUs (AMD EPYC), summing to 33 s.", "Its runs, timed or not, include those on the perfect crystal, and any on an element, but not those behind its hull of competing phases."]}}